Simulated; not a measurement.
{"formula": "CoP", "space_group": "Pnma", "property": "relaxed structure and ground state", "method": {"name": "PBE", "program": "dft", "in_general": "The crystal is relaxed with density functional theory in a plane-wave PAW code, using PBE, a GGA functional, with spin. DFT starts from a learned potential's guess (PET-MAD or PET-OMat) where that lies near the starting structure, and from the starting structure too where the guess goes far. A few collinear magnetic orders are tried wherever a moment survives, and the relaxation keeps the starting symmetry unless such an order lowers it. All this is at 0 K, for perfectly ordered crystals, without zero-point energy, spin–orbit coupling, a Hubbard U or long-range dispersion forces."}, "values": {"volume_Å3_per_atom": 11.47, "density_g_per_cm3": 6.51, "formation_energy_eV_per_atom": -0.6, "band_gap_eV": 0.0, "magnetic_order": "none"}, "structure": {"cell": {"a": 5.066, "b": 3.268, "c": 5.542}, "sites": [["Co", "4c", 0.0001, 0.25, 0.1965], ["P", "4c", 0.1913, 0.25, 0.5824]], "relaxed_in": "PBE", "starting_structure": "a measured one from the Crystallography Open Database", "before_relaxation": {"space_group": "Pnma", "cell": {"a": 5.076, "b": 3.281, "c": 5.599}, "sites": [["Co", "4c", 0.005, 0.25, 0.2], ["P", "4c", 0.19, 0.25, 0.57]]}}, "measured": ["Measured at an unlisted temperature: a = 5.076 Å, b = 3.281 Å and c = 5.599 Å (Wyckoff, Crystal Structures, volume 1, 1963; COD 9008928). The relaxed volume is 1.6% smaller. In the measured cell, the relaxed fractional coordinates put every atom within 0.07 Å of its measured place."], "notes_on_the_results": {"notes": ["Relaxed CoP: space group Pnma, 8 atoms in the primitive cell, 11.47 Å³ per atom, 6.51 g/cm³", "Neighbours: Co has 6 P (1 at 2.20, 2 at 2.26 and 3 at 2.35 Å) and 4 Co (2 at 2.60 and 2 at 2.72 Å) [CoP₆ octahedron, angles 72 to 107°]. P has 6 Co (1 at 2.20, 2 at 2.26 and 3 at 2.35 Å).", "Formation energy: −0.600 eV per atom, from ferromagnetic hcp Co (space group P6_3/mmc) and black P (space group Cmce; measured enthalpies usually start from red P or else from white P, which lies higher).", "Magnetism: no moments. No lower state came from starting with parallel or opposed spins.", "Band gap (PBE): none, so it is a metal. The density of states at the Fermi level, averaged over about 0.1 eV, is 0.54 per eV per atom."]}, "run_times": {"this_calculation": ["PBE single point, 11 runs (8 atoms): from 6 s (90 k-points, spin-polarised) to 14 s (924 k-points) on 4 vCPUs, summing to 1.9 min.", "PBE single point, 2 runs (16 atoms, spin-polarised, light settings): 5 s (200 k-points) and 8 s (192 k-points) on 16 vCPUs (AMD EPYC).", "PBE relaxation (8 atoms, 400 k-points, 6 steps): 10 s on 4 vCPUs (AMD EPYC).", "PBE single point with band energies (8 atoms, 480 k-points, bands at 386 k-points): 15 s on 4 vCPUs (Intel Xeon).", "Together these used 13 vCPU-minutes."]}}